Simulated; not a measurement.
{"formula": "Na2TlCeSe4", "space_group": "P2/m", "property": "Bader charges", "method": {"name": "r²SCAN+rVV10, with Bader's analysis of the density", "program": "our DFT code", "known_error": "In our tests on over 100 crystals, our DFT code's and VASP's mean charges of an element differed by 0.01 e in the median, and by about 0.3 e at most, in perchlorates, where our DFT code's match a calculation with all the electrons."}, "notes": ["Sites are numbered by element in the order of the structure's list, and are given only where an element's atoms differ by 0.05 e or more.", "A Bader charge is not an oxidation state: in a salt it's usually smaller, and in an alloy it also counts how the atoms share the space.", "Our own script averages the atoms' charges, and gives any maximum of the density on a bond between two like atoms of a non-metal or metalloid to those atoms.", "Electrons between the atoms, as in an electride, count as an atom's unless the density has a maximum there.", "The values leave out spin–orbit coupling.", "The remaining notes are on the crystal's structure and ground state.", "r²SCAN leaves the 4f electron of trivalent Ce at the Fermi level, which can make an insulator a metal. A partly filled 4f shell has several states in r²SCAN, and a calculation can end in one that is up to 0.1 eV per atom above the lowest.", "r²SCAN+rVV10 can give a metal moments that are too large, or that the real one lacks, and can choose the wrong order."], "caution": "The crystal's structure or ground state is in some doubt; see the notes after the results.", "structure": {"cell": {"a": 7.374, "b": 4.165, "c": 7.229, "beta": 109.72}, "sites": [["Na", "1a", 0, 0, 0], ["Na", "1f", 0, 0.5, 0.5], ["Tl", "1e", 0.5, 0.5, 0], ["Ce", "1g", 0.5, 0, 0.5], ["Se", "2m", 0.2642, 0, 0.7586], ["Se", "2n", 0.2568, 0.5, 0.258]], "relaxed_in": "r²SCAN+rVV10", "starting_structure": "a calculated one from the Alexandria database"}, "values": {"mean_charges_e": {"Na": 0.85, "Tl": 0.78, "Ce": 1.85, "Se": -1.09}, "charges_of_unlike_sites_e": {"Se1": -0.99, "Se2": -1.18}, "mean_basin_volumes_Å3": {"Na": 9.6, "Tl": 22.7, "Ce": 20.3, "Se": 36.7}}, "ground_state": {"method": "r²SCAN+rVV10", "program": "our DFT code", "energy_above_hull_meV_per_atom": 46, "magnetic_order": "ferromagnetic", "kind_of_order_is_decided_in_this_method": false}, "notes_on_the_results": {"notes": ["The remaining notes are on the crystal's structure and ground state.", "The magnetic order is undecided, since the lowest states are too close to rank with confidence."]}, "run_times": {"this_property": ["Our DFT code, r²SCAN+rVV10 single point with Bader charges (8 atoms, 432 k-points, spin-polarised): 3.8 min on 16 vCPUs (Intel Xeon)."]}}